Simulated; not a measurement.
{"formula": "NiRu4Ir", "space_group": "Amm2", "property": "electric field gradients and quadrupole couplings", "method": {"name": "r²SCAN", "program": "our DFT code", "known_error": "These runs use's own PAW data, which differ from the ground state's."}, "notes": ["The gradients are for atoms at rest. Vzz is the tensor's principal value of largest size. A coupling is the size of eQVzz/h, for the isotope's tabulated quadrupole moment Q (Stone, IAEA, INDC(NDS)-0833, 2021). A site's number counts its element's sites in the structure's order.", "Spin–orbit coupling is left out, which can move the gradients at and beside Ir. In our tests it moved some heavy elements' by next to nothing, and Bi's in Bi₂Se₃ by over half."], "structure": {"cell": {"a": 4.234, "b": 2.699, "c": 13.854}, "sites": [["Ni", "2a", 0, 0, 0], ["Ru", "2a", 0, 0, 0.3347], ["Ru", "2a", 0, 0, 0.6651], ["Ru", "2b", 0.5, 0, 0.1064], ["Ru", "2b", 0.5, 0, 0.4483], ["Ir", "2b", 0.5, 0, 0.7784]], "relaxed_in": "r²SCAN", "starting_structure": "a calculated one from the Alexandria database"}, "values": {"sites": {"Ni": {"Vzz_1e21_V_per_m2": -2.05, "asymmetry": 0.01, "isotope": "61Ni", "quadrupole_coupling_size_MHz": 8.03, "highest_NQR_line_MHz": 4.02}, "Ru1": {"Vzz_1e21_V_per_m2": -2.57, "asymmetry": 0.29, "isotope": "101Ru", "quadrupole_coupling_size_MHz": 28.6, "highest_NQR_line_MHz": 8.44}, "Ru2": {"Vzz_1e21_V_per_m2": -3.3, "asymmetry": 0.65, "isotope": "101Ru", "quadrupole_coupling_size_MHz": 36.7, "highest_NQR_line_MHz": 10.3}, "Ru3": {"Vzz_1e21_V_per_m2": -2.48, "asymmetry": 0.58, "isotope": "101Ru", "quadrupole_coupling_size_MHz": 27.5, "highest_NQR_line_MHz": 7.8}, "Ru4": {"Vzz_1e21_V_per_m2": 4.44, "asymmetry": 0.4, "isotope": "101Ru", "quadrupole_coupling_size_MHz": 49.4, "highest_NQR_line_MHz": 14.4}, "Ir": {"Vzz_1e21_V_per_m2": 1.43, "asymmetry": 0.09, "Vzz_axis": "along a", "isotope": "191Ir", "quadrupole_coupling_size_MHz": 28.1, "highest_NQR_line_MHz": 14.1}}}, "ground_state": {"method": "r²SCAN", "program": "our DFT code", "energy_above_hull_meV_per_atom": 68, "magnetic_order": "none"}, "notes_on_the_results": {"notes": ["By Löwdin's projections in our DFT code, Ir's d orbitals hold 7.82 electrons, and dxy + dx²−y² − (dxz + dyz)/2 − dz² is +0.08, with z along the axis of Vzz. These counts move charge from anions to cations, so they compare only between sites with like neighbours, and to about 0.03 electron. A positive imbalance makes Vzz more positive, but uneven p orbitals, which aren't counted, often outweigh it.", "The gradient at Ir is less sure than the known error says.", "The gradient at Ni is less sure than the known error says. In our repeats of gradients over 0.3 × 10²¹ V/m² that passed our other checks, our DFT code's and VASP's sizes differed by over a quarter at 17 of 48 sites of Ni, against 4% of the sites of most other elements.", "At Ni, Ru1, Ru2, Ru3 and Ru4, a coarser mesh of k-points may change the gradient by up to a quarter, or by 0.04 × 10²¹ V/m² where it is small."]}, "run_times": {"this_property": ["Our DFT code, r²SCAN single point with electric field gradients (6 atoms, 5,040 k-points): 2.4 min on 4 vCPUs (Intel Xeon).", "Our DFT code, r²SCAN single point with electric field gradients on a coarser k-mesh as a check (6 atoms, 2,496 k-points): 50 s on 4 vCPUs (Intel Xeon).", "Our DFT code, r²SCAN single point (6 atoms, 1,080 k-points): 90 s on 4 vCPUs (Intel Xeon).", "Together these used 19 vCPU-minutes."]}}